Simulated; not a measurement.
{"formula": "PbNiCr2O8", "space_group": "P-3m1", "property": "magnetic ground state among collinear orders", "method": {"name": "r²SCAN+U (U = 2.4 eV on Ni and 1 eV on Cr)", "program": "dft", "known_error": "On oxides and halides with a U in our tests, it told rightly whether a magnet has a net moment or is an antiferromagnet in 158 of 184, missed measured ordered moments by 0.3 μB on average, and gave an order to 10 of 11 that really have none. Its competing phases and elements may have used any of our builds. Put on one zero, their energies agreed within 0.13 meV per atom in nine of ten, but about one magnetic run in fifty ended in another state."}, "notes": ["The moments are spins alone, and a site's is that within a sphere whose radius is about 0.4 of its atom's shortest bond.", "The values with spin–orbit coupling rest on a further run, with no atom moved and the spins started along c. All the others leave it out.", "In our tests on oxides of divalent Mn or Ni, the gap in r²SCAN with a U was mostly too narrow, by up to 1.8 eV.", "With spin–orbit coupling a gap in r²SCAN+U is usually too narrow, so it needn't be nearer the real one than the gap without."], "caution": "Some of these results are doubtful; see the notes after them.", "values": {"magnetic_order": "ferromagnetic", "kind_of_order_is_decided_in_this_method": false, "net_moment_μB_per_formula_unit": 2.0, "magnetisation_T": 0.14, "site_moments_μB": {"Ni": 1.69, "Cr": 0.05}, "with_spin_orbit": {"sizes_of_spin_moments_μB": {"Ni": 1.69}, "net_spin_moment_μB_per_formula_unit": 2.0}, "without_it_on_the_same_k_points": {"sizes_of_spin_moments_μB": {"Ni": 1.69}, "net_spin_moment_μB_per_formula_unit": 2.0}, "list_of_orders": [{"order": "parallel spins", "energy_meV_per_magnetic_atom": 0}, {"order": "spins opposed in none of the Ni–Ni pairs at 5.43 Å and all at 6.72 Å", "energy_meV_per_magnetic_atom": 0.0}, {"order": "spins opposed in 1/3 of the Ni–Ni pairs at 5.43 Å and all at 6.72 Å", "energy_meV_per_magnetic_atom": 1.7}, {"order": "spins opposed in 2/3 of the Ni–Ni pairs at 5.43 Å and none at 6.72 Å", "energy_meV_per_magnetic_atom": 3.5}]}, "structure": {"cell": {"a": 5.431, "c": 6.723}, "sites": [["Pb", "1a", 0, 0, 0], ["Ni", "1b", 0, 0, 0.5], ["Cr", "2d", "1/3", "2/3", 0.2358], ["O", "2d", "1/3", "2/3", 0.9955], ["O", "6i", 0.1664, 0.8336, 0.311]], "relaxed_in": "r²SCAN+U (U = 2.4 eV on Ni and 1 eV on Cr)", "starting_structure": "a calculated one from the Alexandria database"}, "ground_state": {"method": "r²SCAN+U", "program": "dft", "energy_above_hull_meV_per_atom": 35}, "notes_on_the_results": {"notes": ["By their coarse meshes of k-points, the list's energies can be several meV off.", "The magnetic order is undecided, since the lowest states are too close to rank with confidence. One of them has opposed spins and no net moment, and the values are for another.", "This is the lowest state found from six collinear starts. The list's distances and energies, per Ni, are from rougher runs with fewer k-points, on the structure relaxed from parallel spins. With the full k-points, and relaxed only where that promised a gain, the best other state lies within 0.1 meV per Ni of it. The list leaves out further states, from +3.5 up."]}}